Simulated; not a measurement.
{"formula": "MgCdGe2P4", "space_group": "I-4", "property": "lattice thermal conductivity", "of": {"temperature_K": 600}, "method": {"name": "the phonons' Boltzmann equation with three-phonon, four-phonon and isotope scattering, and wave-like tunnelling between branches, on forces from r²SCAN", "program": "The DFT code, phono3py 4.13 and FourPhonon 1.3, with our own scripts for the force constants", "known_error": "In our test of r²SCAN near 300 K on 44 crystals that are bonded in three dimensions, it lay typically 13% above single crystals' measured values and 50% above polycrystals', and one in ten was off by a factor of 2."}, "notes": ["Mg and Cd are ordered here on sites with like surroundings, over which a real sample may mix them at random. The conductivity is the ordered model's. Scattering by disorder is left out, so the disordered alloy's may be several times lower, above all where it mixes unlike masses.", "The conductivity is a mean over directions, for the perfect lattice as it is at 0 K, whether or not that survives to this temperature.", "The force constants were fitted to the forces in 178 randomly displaced supercells, with Born charges found by perturbation theory with r²SCAN.", "The strongest bonds set the cubic forces' share, which says little of a loosely held atom.", "The carriers' medians are weighted by the heat that each mode carries, and that of the free path needn't be the product of the other two. These medians follow whichever modes still carry the heat, so more scattering can raise them.", "Branches are counted from the lowest at each wavevector.", "The phonons' mesh has 1,210 wavevectors, and a listed mode's share of the heat is that of all its equivalent wavevectors together. The modes nearest Γ also stand for the longer waves that the mesh misses, so their shares, and those of the lowest frequencies, depend on the mesh. The four-phonon rates are sampled at random, so the lifetime and share of a mode that is scattered mostly that way can be far off.", "Tunnelling between branches is in the conductivity, and is left out of the shares of the heat and of the medians.", "The grains' walls are taken to scatter every phonon. The values by axis within one grain have the bulk crystal's tunnelling.", "An element's sites are numbered in the order in which the structure lists them.", "Wavevectors q are in the reciprocal axes of the conventional cell.", "The remaining notes are on the crystal's structure and ground state.", "The gap in r²SCAN is typically 20 to 30% too narrow, by our tests."], "structure": {"cell": {"a": 5.76, "c": 10.725}, "sites": [["Mg", "2a", 0, 0, 0], ["Cd", "2c", 0, 0.5, 0.25], ["Ge", "2b", 0, 0, 0.5], ["Ge", "2d", 0, 0.5, 0.75], ["P", "8g", 0.218, 0.2529, 0.6233]], "relaxed_in": "r²SCAN", "starting_structure": "a calculated one from the Open Quantum Materials Database"}, "values": {"conductivity_W_per_m_K": 6.1, "conductivity_by_axis_W_per_m_K": {"a": 6.2, "b": 6.2, "c": 5.8}, "isotopically_pure_conductivity_W_per_m_K": 6.2, "conductivity_in_100_nm_grains_W_per_m_K": 3.0, "conductivity_by_axis_within_one_100_nm_grain_W_per_m_K": {"a": 3.2, "b": 3.2, "c": 2.8}, "frequency_below_which_heat_is_carried_in_100_nm_grains_cm-1": {"50%": 57, "90%": 155}, "percent_of_heat_by_the_lowest_three_branches_in_100_nm_grains": 65, "lattice_thermal_diffusivity_mm2_per_s": 3.4, "isochoric_heat_capacity_MJ_per_m3_K": 1.8, "heat_carriers": {"median_free_path_nm": 120, "median_speed_km_per_s": 2.7, "median_lifetime_ps": 37, "percent_of_heat_capacity_that_carries_half_the_heat": 0.48}, "frequency_below_which_heat_is_carried_cm-1": {"50%": 41, "90%": 122}, "percent_of_heat_by_frequency_cm-1": {"0 to 20": 13, "20 to 40": 33, "40 to 60": 29, "60 to 80": 7, "80 to 100": 4, "100 to 120": 4, "120 to 140": 4, "140 to 160": 2, "over 160": 5}, "percent_of_heat_by_branch": {"1": 33, "2": 30, "3": 19, "4": 2, "5": 2, "6": 3, "7 to 24": 11}, "modes_that_carry_the_most_heat": [{"branch": 3, "at": "q = (1/11, 0, 0)", "equivalent_wavevectors": 4, "frequency_cm-1": 28, "speed_km_per_s": 5.2, "lifetime_ps": 79, "percent_of_heat": 4.8}, {"branch": 3, "at": "q = (1/11, 0, 1/5)", "equivalent_wavevectors": 8, "frequency_cm-1": 45, "speed_km_per_s": 5.0, "lifetime_ps": 36, "percent_of_heat": 3.9}, {"branch": 1, "at": "q = (1/11, 0, 0)", "equivalent_wavevectors": 4, "frequency_cm-1": 17, "speed_km_per_s": 3.2, "lifetime_ps": 170, "percent_of_heat": 3.8}, {"branch": 2, "at": "q = (1/11, 0, 0)", "equivalent_wavevectors": 4, "frequency_cm-1": 19, "speed_km_per_s": 3.5, "lifetime_ps": 140, "percent_of_heat": 3.7}, {"branch": 1, "at": "q = (1/11, 0, 1/5)", "equivalent_wavevectors": 8, "frequency_cm-1": 19, "speed_km_per_s": 2.4, "lifetime_ps": 150, "percent_of_heat": 3.5}, {"branch": 2, "at": "q = (1/11, 0, 1/5)", "equivalent_wavevectors": 8, "frequency_cm-1": 29, "speed_km_per_s": 3.4, "lifetime_ps": 71, "percent_of_heat": 3.4}, {"branch": 2, "at": "q = (1/11, 1/11, 0)", "equivalent_wavevectors": 4, "frequency_cm-1": 27, "speed_km_per_s": 3.5, "lifetime_ps": 95, "percent_of_heat": 2.3}, {"branch": 3, "at": "q = (1/11, 1/11, 1/5)", "equivalent_wavevectors": 8, "frequency_cm-1": 56, "speed_km_per_s": 4.8, "lifetime_ps": 24, "percent_of_heat": 2.0}], "heat_capacity_weighted_anharmonic_linewidth_percent_of_frequency": 1.7, "cubic_forces_at_classical_thermal_displacements_percent_of_harmonic": 24, "four_phonon_percent_of_heat_carrying_phonons_scattering": 16, "tunnelling_percent_of_conductivity": 2}, "ground_state": {"method": "r²SCAN", "program": "dft", "energy_above_hull_meV_per_atom": 0, "magnetic_order": "none"}, "notes_on_the_results": {"notes": ["The conductivity would be 20% higher without four-phonon scattering, and 1% lower in the relaxation-time approximation.", "Our own correction for the longest sound waves, which phono3py's mesh samples poorly, gives 15% of the conductivity.", "Tunnelling isn't calculated again for the mean values without four-phonon scattering, with one isotope of each element and in grains, but is held at 0.13 W/(m K).", "By the fitted force constants, the lowest optical mode at Γ is 83 cm⁻¹, moving the atoms mostly perpendicular to c, with 48% of its kinetic energy on Cd, 24% on P, 18% on Ge (18% on Ge1) and 10% on Mg; and the lowest mode of the waves that double the cell, at q = (1/2, 1/2, 0), is 60 cm⁻¹, moving the atoms mostly perpendicular to c, with 68% of its kinetic energy on Cd, 18% on P and 15% on Ge (15% on Ge2).", "A separate calculation of its harmonic spectrum, by frozen waves, found no imaginary mode at its own wavevectors."]}, "run_times": {"this_property": ["Drawing of randomly displaced supercells: 1 s on 4 vCPUs (AMD EPYC).", "r²SCAN single point, 64 runs: from 5 s (40 atoms, 9 k-points) to 14 s (40 atoms, 12 k-points) on 16 vCPUs (AMD EPYC), summing to 9.8 min.", "r²SCAN single point, 118 runs: from 12 s (24 atoms, 9 k-points) to 29 s (32 atoms, 12 k-points) on 4 vCPUs (AMD EPYC), summing to 40 min.", "r²SCAN DFPT permittivity and Born charges with their ground state (8 atoms, 5×5×5 k-mesh, further k-points of its own for the field's response): 33 s on 16 vCPUs (AMD EPYC).", "phono3py and FourPhonon, phonon Boltzmann transport with three-phonon scattering and randomly sampled four-phonon processes, after a fit of force constants to given forces (8 atoms, 1,210 three-phonon q-points): 2.5 min on 16 vCPUs (AMD EPYC).", "Together these used 6.1 vCPU-hours."]}}